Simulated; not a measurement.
{"formula": "Ag6ZnGa8", "space_group": "R-3", "property": "electric field gradients and quadrupole couplings", "method": {"name": "r²SCAN", "program": "dft", "known_error": "In our tests on 74 crystals, 83 quadrupole couplings of various elements lay typically 10% from the measured ones, and within 25% four times in five, though small ones can be far off."}, "notes": ["The gradients are for atoms at rest. Vzz is the tensor's principal value of largest size. A coupling is the size of eQVzz/h, for the isotope's tabulated quadrupole moment Q (Stone, IAEA, INDC(NDS)-0833, 2021). A site's number counts its element's sites in the structure's order."], "caution": "Some of these results are doubtful; see the notes after them.", "values": {"sites": {"Ag": {"Vzz_1e21_V_per_m2": 3.22, "asymmetry": 0.72}, "Zn": {"Vzz_1e21_V_per_m2": 7.71, "asymmetry": 0.0, "isotope": "67Zn", "quadrupole_coupling_size_MHz": 22.7, "highest_NQR_line_MHz": 6.82}, "Ga1": {"Vzz_1e21_V_per_m2": 0.84, "asymmetry": 0.0, "Vzz_axis": "along c (towards a neighbouring Ga)", "isotope": "69Ga", "quadrupole_coupling_size_MHz": 3.47, "highest_NQR_line_MHz": 1.73}, "Ga2": {"Vzz_1e21_V_per_m2": -5.6, "asymmetry": 0.93, "Vzz_axis": "towards a neighbouring Ag", "isotope": "69Ga", "quadrupole_coupling_size_MHz": 23.1, "highest_NQR_line_MHz": 13.1}}}, "structure": {"cell": {"a": 7.757, "c": 15.738}, "sites": [["Ag", "18f", 0.0165, 0.3055, 0.7049], ["Zn", "3a", 0, 0, 0], ["Ga", "6c", 0, 0, 0.4097], ["Ga", "18f", 0.0015, 0.3193, 0.2034]], "relaxed_in": "r²SCAN", "starting_structure": "a calculated one from the Alexandria database"}, "ground_state": {"method": "r²SCAN", "program": "dft", "energy_above_hull_meV_per_atom": 104, "magnetic_order": "none"}, "notes_on_the_results": {"notes": ["By Löwdin's projections, Ga1's p orbital along the axis of Vzz holds 0.70 electrons, and the two across it 0.73 each on average; Ga2's p orbital along the axis of Vzz holds 0.88 electrons, and the two across it 0.70 each on average. These counts move charge from anions to cations, so they compare only between sites with like neighbours, and to about 0.03 electron. In our tests an imbalance of under 0.2 electron followed the gradient poorly.", "At Ag and Zn, a coarser mesh of k-points may change the gradient by up to a quarter, or by 0.04 × 10²¹ V/m² where it is small.", "Where the asymmetry is near 1, Vzz's sign and axis say little."]}, "run_times": {"this_property": ["r²SCAN single point with electric field gradients, 2 runs (15 atoms): 15 s (640 k-points) and 16 s (7×7×7 k-mesh) on 16 vCPUs.", "r²SCAN single point (15 atoms, 7×7×7 k-mesh): 26 s on 16 vCPUs (Intel Xeon).", "Together these used 15 vCPU-minutes."]}}